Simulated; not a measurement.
{"formula": "YMnAl", "space_group": "Pnma", "property": "electric field gradients and quadrupole couplings", "method": {"name": "r²SCAN", "program": "dft", "known_error": "In our tests on 74 crystals, none a known magnet or with a U, 83 quadrupole couplings lay typically 10% from the measured ones, but small ones can be far off, and in four salts with nearly degenerate d orbitals Fe's Mössbauer splittings were mostly 1.6 to 3 times too large."}, "notes": ["The gradients are for atoms at rest. Vzz is the tensor's principal value of largest size. A coupling is the size of eQVzz/h, for the isotope's tabulated quadrupole moment Q (Stone, IAEA, INDC(NDS)-0833, 2021).", "The gradients are those of the magnetic state, whose order, uneven filling of the orbitals or slight distortion can give a site a gradient or an asymmetry that the structure's symmetry forbids. Where it makes a site's atoms differ, the largest is given. An NQR line leaves out the hyperfine field of that order, which would split it.", "The remaining notes are on the crystal's structure and ground state.", "r²SCAN can give a metal moments that are too large, or that the real one lacks, and can choose the wrong order.", "r²SCAN's large moments on Mn made several metals' volumes over 5% too large in our tests."], "caution": "Some of these results are doubtful; see the notes after them.", "structure": {"cell": {"a": 7.133, "b": 4.545, "c": 7.903}, "sites": [["Y", "4c", -0.0004, 0.25, 0.2053], ["Mn", "4c", 0.3215, 0.25, 0.9235], ["Al", "4c", 0.2095, 0.25, 0.5926]], "relaxed_in": "r²SCAN", "starting_structure": "a calculated one from the Open Quantum Materials Database"}, "values": {"sites": {"Y": {"Vzz_1e21_V_per_m2": -2.62, "asymmetry": 0.41}, "Mn": {"Vzz_1e21_V_per_m2": 2.04, "asymmetry": 0.22, "isotope": "55Mn", "quadrupole_coupling_size_MHz": 16.3, "highest_NQR_line_MHz": 4.84}, "Al": {"Vzz_1e21_V_per_m2": 1.07, "asymmetry": 0.71, "Vzz_axis": "towards a neighbouring Mn", "isotope": "27Al", "quadrupole_coupling_size_MHz": 3.79, "highest_NQR_line_MHz": 1.05}}}, "ground_state": {"method": "r²SCAN", "program": "dft", "energy_above_hull_meV_per_atom": 48, "magnetic_order": "antiferromagnetic"}, "notes_on_the_results": {"notes": ["By Löwdin's projections, Al's p orbital along the axis of Vzz holds 0.95 electrons, and the two across it 0.99 each on average. These counts move charge from anions to cations, so they compare only between sites with like neighbours, and to about 0.03 electron. In our tests an imbalance of under 0.2 electron followed the gradient poorly.", "At Y and Mn, a coarser mesh of k-points may change the gradient by up to a quarter, or by 0.04 × 10²¹ V/m² where it is small.", "The remaining notes are on the crystal's structure and ground state.", "The crystal lies 48 meV per atom above another structure of this formula, one from the Materials Project in space group Imma.", "Against the structure on which the magnetic orders were first compared, the lowest one's relaxation shifts atoms by up to 0.13 Å."]}, "run_times": {"this_property": ["r²SCAN single point with electric field gradients, 2 runs (12 atoms, spin-polarised): 59 s (360 k-points) and 96 s (756 k-points) on 16 vCPUs (Intel Xeon).", "r²SCAN single point (12 atoms, 360 k-points, spin-polarised): 1.8 min on 16 vCPUs (Intel Xeon).", "Together these used 70 vCPU-minutes."]}}